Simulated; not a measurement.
{"formula": "Ni3Pd4", "space_group": "C2/m", "property": "plasma frequency and Fermi velocity", "method": {"name": "r²SCAN", "program": "The DFT code and BoltzTraP2 26.3.1", "known_error": "In our tests on 28 metals, its plasma frequencies missed the measured ones by 13% in the median and were mostly too high, most of all in the magnets Fe and FeSn, at 1.7 and 2.6 times the measured."}, "notes": ["BoltzTraP2 interpolated the bands from 13208 irreducible k-points. The sums over the Fermi surface are at 300 K, without spin–orbit coupling. The plasma frequency is Drude's, unscreened. All electrons are taken to have one mean free path λ, which isn't calculated. Correlations that make electrons heavier are left out.", "These are the figures of the magnetic order that is given, and can change much with that order.", "The remaining notes are on the crystal's structure and ground state.", "r²SCAN can give a metal moments that are too large, or that the real one lacks, and can choose the wrong order."], "structure": {"cell": {"a": 8.464, "b": 3.728, "c": 5.945, "beta": 96.79}, "sites": [["Ni", "2a", 0, 0, 0], ["Ni", "4i", 0.1398, 0, 0.429], ["Pd", "4i", 0.2907, 0, 0.8502], ["Pd", "4i", 0.4245, 0, 0.2937]], "relaxed_in": "r²SCAN", "starting_structure": "a calculated one from the Alexandria database"}, "values": {"plasma_frequency_eV": 5.17, "rms_fermi_velocity_1e5_m_per_s": 3.68, "resistivity_times_mean_free_path_1e-16_ohm_m2": 9.53, "lowest_plasma_frequency_eV": 5.01, "highest_plasma_frequency_eV": 5.43, "resistivity_times_mean_free_path_along_best_axis_1e-16_ohm_m2": 8.43, "resistivity_times_mean_free_path_along_worst_axis_1e-16_ohm_m2": 10.2, "spin_polarisation_of_current_percent": 45}, "ground_state": {"method": "r²SCAN", "program": "dft", "energy_above_hull_meV_per_atom": 50, "magnetic_order": "ferromagnetic"}, "notes_on_the_results": {"notes": ["The plasma frequency is 5.43 eV at 30° from a, 5.05 at 30° from the normal to the ab plane and 5.01 along b, with a root mean square of 5.17.", "The resistivity times λ is 8.43 × 10⁻¹⁶ Ω m² at 26° from a, 10.2 at 26° from the normal to the ab plane and 10.2 along b, with a harmonic mean of 9.53.", "The mean plasma frequency is 4.41 eV for the majority spin and 2.70 eV for the minority spin, which add in squares. In these sums the two spins have 0.13 and 0.87 states per eV and atom, with root-mean-square velocities of 8.66 and 2.06 × 10⁵ m/s. With one relaxation time, the current's spin polarisation is 45%, in favour of the majority spin."]}, "run_times": {"this_property": ["r²SCAN single point with band energies, 45 runs (7 atoms, 960 k-points, spin-polarised): from 17 s (bands at 410 k-points) to 37 s (bands at 504 k-points) on 16 vCPUs (AMD EPYC), summing to 22 min.", "BoltzTraP2, band interpolation and Boltzmann transport, 3 runs (7 atoms, 15 bands): from 30 s (218 irreducible k-points) to 47 s (614 irreducible k-points) on 4 vCPUs (Intel Xeon), summing to 2.0 min.", "BoltzTraP2, band interpolation and Boltzmann transport, 2 runs (7 atoms, 15 bands): 71 s (4,531 irreducible k-points) and 7.5 min (13,208 irreducible k-points) on 32 vCPUs (AMD EPYC).", "Together these used 11 vCPU-hours."]}}